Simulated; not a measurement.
{"formula": "LaAm4N5", "space_group": "I4/m", "property": "relaxed structure and formation energy", "method": {"name": "r²SCAN", "program": "dft", "known_error": "On compounds of Pa to Cm in our tests, with or without rVV10, it missed over 50 measured formation enthalpies by 0.07 to 0.08 eV per atom and 147 volumes by 2.2% on average."}, "notes": ["DFT took every step of the relaxation. No distortion of lower symmetry was looked for, except any that an order of spins or orbitals brings, so the crystal may be unstable against one.", "The values with spin–orbit coupling rest on a further run, with no atom moved and the spins started along c. All the others leave it out. With Pa to Cm we haven't tested the coupling's effect on the formation energy against measurement, and it can differ much between functionals and between programs.", "The hull is built from a list of measured and predicted phases of these elements, in the same method. Most of those were relaxed by a learned potential and then loosely by DFT, which in a few left the potential's cell as it was.", "In our tests the cohesive energies of Th to Cm missed by up to 1 eV per atom.", "The density takes Am's mass number as 243.", "The states at the Fermi level are averaged over about 0.1 eV.", "A label such as N1 counts that element's sites, in the structure's order.", "Nearly all the compounds of Am from which the hull is built are copies of like elements' compounds, so a missing competing phase is likelier than usual.", "A partly filled 5f shell has several states in r²SCAN, and a calculation can end in one that is up to 0.1 eV per atom above the lowest, with another gap and another ranking of the magnetic orders. In our tests, r²SCAN's volumes for metals with moments on americium ran from 4 to 15% too large. In our tests against measurement, r²SCAN bound trivalent americium too weakly, by about 0.8 eV for each Am atom, and tetravalent by 0.4. So it can make americium divalent where it really isn't.", "The moments on americium are the spins alone, without the orbital moment. In trivalent americium, the usual kind, the orbital moment cancels the spin, so americium may really have no moment.", "Americium has no stable isotope, so this crystal is radioactive.", "DFT can miss strong correlation in the 5f bands of americium, so the real states at the Fermi level may be quite different.", "r²SCAN can give a metal moments that are too large, or that the real one lacks, and can choose the wrong order."], "caution": "Some of these results are doubtful; see the notes after them.", "values": {"formation_energy_eV_per_atom": -1.322, "energy_above_hull_meV_per_atom": 23, "cohesive_energy_eV_per_atom": 5.02, "band_gap_eV": 0.0, "states_at_fermi_level_per_eV_per_atom": 0.74, "unenhanced_sommerfeld_coefficient_mJ_per_K2_per_mol_of_atoms": 1.74, "density_g_per_cm3": 12.11, "volume_Å3_per_atom": 16.2, "magnetic_order": "ferromagnetic", "kind_of_order_is_decided_in_this_method": true, "net_moment_μB_per_formula_unit": 24.0, "formation_energy_with_spin_orbit_eV_per_atom": -1.412, "band_gap_with_spin_orbit_eV": 0.0, "states_at_fermi_level_with_spin_orbit_per_eV_per_atom": 0.98, "dimensions_of_bonding": 3, "is_polar": false, "nearest_neighbours_Å": {"Am–N": 2.39, "La–N": 2.54}, "neighbours": {"La": "6 N (2 at 2.54 and 4 at 2.66 Å) and 12 Am (4 at 3.57 and 8 at 3.59 Å) [LaN₆ octahedron]", "Am": "6 N at 2.39 to 2.56 Å, 9 Am (1 at 3.55, 4 at 3.57 and 4 at 3.59 Å) and 3 La (1 at 3.57 and 2 at 3.59 Å) [AmN₆ octahedron, angles 87 to 96°]", "N1": "4 Am at 2.54 Å and 2 La at 2.54 Å", "N2": "5 Am at 2.39 to 2.56 Å and 1 La at 2.66 Å"}, "lowest_mixture_of_other_formulas": [{"formula": "AmN", "space_group": "Fm-3m", "share_of_atoms": 0.8, "formation_energy_eV_per_atom": -1.298, "structure_is_by_analogy": true}, {"formula": "LaN", "space_group": "I4mm", "share_of_atoms": 0.2, "formation_energy_eV_per_atom": -1.531, "structure_is_from": "our own calculations"}], "energy_above_that_mixture_meV_per_atom": 23}, "structure": {"cell": {"a": 7.987, "c": 5.078}, "sites": [["La", "2a", 0, 0, 0], ["Am", "8h", 0.1985, 0.4, 0], ["N", "2b", 0, 0, 0.5], ["N", "8h", 0.1108, 0.6857, 0]], "relaxed_in": "r²SCAN", "before_relaxation": {"source": "a guess, made by putting other elements into another crystal's structure, with its cell estimated from like compounds, by learned potentials and a fit to DFT's volumes", "space_group": "I4", "cell": {"a": 8.12, "c": 4.816}, "sites": [["La", "2a", 0, 0, 0], ["Am", "8c", 0.0995, 0.3008, 0.4988], ["N", "2a", 0, 0, 0.5187], ["N", "8c", 0.1008, 0.3028, 0.0272]]}}, "notes_on_the_results": {"notes": ["The crystal's relaxation began in space group I4 with 10 atoms in the primitive cell, and ended within 0.03 Å of the higher symmetry of space group I4/m.", "Through its 6 N, La shares edges with 12 Am, and corners with 2 La (La–N–La 180°) and 4 Am. Through its 6 N, Am shares edges with 3 La and 9 Am, and corners with 1 La and 5 Am (Am–N–Am 174 to 180°).", "The formation energy is relative to double hcp La, distorted double hcp Am (antiferromagnetic in r²SCAN, unlike the real metal) and N₂ molecules.", "The LaN in the mixture lies 12 meV per atom below a measured form, which is in space group Fm-3m (COD 1537959).", "No other structure of this formula was found to lie lower.", "Spin–orbit coupling's change in the states at the Fermi level is so large that it may come from a sharp peak in the density of states, and is then unreliable."]}, "run_times": {"relaxation_and_ground_state": ["r²SCAN single point, 2 runs (10 atoms, spin-polarised): 69 s (81 k-points) and 95 s (320 k-points, light settings) on 4 vCPUs (Intel Xeon).", "r²SCAN single point, 15 runs (spin-polarised): from 26 s (10 atoms, 320 k-points, light settings) to 5.6 min (40 atoms, 150 k-points) on 16 vCPUs, summing to 26 min.", "r²SCAN relaxation, 4 runs (spin-polarised): from 5.1 min (10 atoms, 256 k-points, 11 steps) to 34 min (40 atoms, 64 k-points, 15 steps) on 16 vCPUs (Intel Xeon), summing to 78 min.", "r²SCAN single point with band energies, 2 runs (10 atoms, 640 k-points, spin-polarised): 96 s (bands at 194 k-points) and 1.7 min (bands at 8 k-points) on 16 vCPUs (Intel Xeon).", "r²SCAN single point with density of states (10 atoms, 6×6×6 k-mesh, 12×12×12 k-mesh for the density of states, spin-polarised): 42 s on 16 vCPUs (Intel Xeon).", "r²SCAN+SOC single point with density of states (10 atoms, 6×6×6 k-mesh, 12×12×12 k-mesh for the density of states): 8.1 min on 16 vCPUs (Intel Xeon).", "Together these used 31 vCPU-hours."]}}